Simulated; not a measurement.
{"defect": "La in place of Al", "place": "0.7 Å into the amorphous InGaZnO₄ from interface 2, amorphous InGaZnO₄ over amorphous Al₂O₃", "stack": "amorphous Al₂O₃ on amorphous InGaZnO₄", "series": ["an impurity on one Al site of amorphous Al₂O₃ (at atom Al181) in a stack of amorphous Al₂O₃ on amorphous InGaZnO₄, by its element"], "model": "The clean cell has 270 atoms and is 11.0 × 11.0 Å in the plane. It repeats 14 Å of amorphous InGaZnO₄ and 11 Å of amorphous Al₂O₃, with no vacuum. The periodic stack has 14 Å of amorphous InGaZnO₄ and 11 Å of amorphous Al₂O₃, with two abrupt interfaces and no hydrogen. Both glasses were melted and quenched together, with walls to keep their cations from mixing, on the learned potential NEP89, and then annealed on the learned potential PET-MAD, while a restraint kept the layers from polarising along the normal. This one was chosen from 8 that r²SCAN relaxed, by their energies, gaps, built-in fields and odd coordinations. r²SCAN aged it by keeping whichever of 630 local disturbances lowered it, and relaxed its atoms and its period at a fixed area. The disorder of so small a cell leaves a built-in field of about 0.4 V/nm in the amorphous InGaZnO₄, in r²SCAN. It is one model of many possible local structures.", "method": "Plane-wave PAW DFT in our DFT code, with waves that fade out about a cutoff of 510 eV and end at 561, the one k-point (¼, ¼, ¼) and 0.01 eV of Gaussian smearing. The meta-GGA r²SCAN and the screened hybrid HSE06 each relaxed all the atoms, at a fixed lattice. The learned potential PET-MAD, which knows no charge, relaxed 86 starts near this site and proposed 29 forms. Rough neutral single points, and then the relaxed states' orbitals, suggested which charges could be stable with the Fermi level between about -0.1 and 4.2 eV on HSE06's scale below. No charge past ±4 was tried, nor past ±2 in a cell that differs from the clean one only by an O atom or an added H. r²SCAN relaxed the likeliest forms, and some that were built by rule, with the charge 0 or −1. In each charge that it held, it also relaxed any new form among the lowest two that another learned potential found from those forms and 32 or more distortions. That search had two rounds, whose starts and forms are counted together, repeats included. The second had more and other distortions, and handed up to twice as many forms to r²SCAN. HSE06 relaxed the lowest of them and further starts, with the charge 0 or −1. Each charge's lowest state was then solved again, in every functional, with a free spin and a search for lower electronic states. A charge counts only if it stays at the defect. Its periodic images are removed by this study's own solution of Komsa and Pasquarello's model, with a Gaussian charge and a fitted dipole between layers of calculated permittivity, lined up at the far atoms. As a check, HSE06 relaxed each state again in a cell of twice the area, without that search. A layer's band edges are calculated apart, in the same functional on a k-mesh, and lined up by the potential at its inner atoms. They are the bulk material's, and lack a thin layer's confinement, though a monolayer's are those of the lone sheet. A crystal's have r²SCAN's shift from spin–orbit coupling, which nothing else has, and a glass's lie in the tails of its bands. No energy has vibrations or temperature.", "known_errors": "Against 10 measured levels of dangling bonds at Si and SiC under SiO₂, HSE06 was 0.58 eV off on average (28% of the gap). That failed our check, as it did no better between like cases than predicting no change. On Si its +1/0 levels were on average 0.31 eV too low (28%), and its 0/−1 levels 0.13 eV too high (12%). On SiC those of a C adatom over a second-layer C, which may not be the measured centre, were 2.01 eV too high (62%). Against 46 measured levels of main-group defects in bulk crystals, placed in the middle of such stacks' channels, HSE06 gave a value for 43, and was 0.13 eV off on average (7% of the gap). That missed our marks, but beat predicting no change between like cases. Against 24 measured levels of transition metals placed likewise, HSE06 was 0.18 eV off on average (13% of the gap). That passed our check. Against 9 measured levels in insulators, which are less surely assigned, HSE06 gave a value for 7, and was 0.54 eV off on average (8% of the insulator's calculated gap), mostly too low. That missed our marks, but beat predicting no change between like cases. Against 36 measured valence offsets at insulators, HSE06 was 0.73 eV off on average (36% of their size), mostly too low. That missed our marks, but beat predicting no change between like cases. HSE06's isotropic hyperfine couplings were a median of 22% from 9 measured ones. That missed our marks, but beat predicting no change between like cases. This stack's HSE06 barrier for holes from amorphous InGaZnO₄ into amorphous Al₂O₃, as a mean over its interfaces, is 1.21 eV (127%) under one laboratory's measurement, and has the opposite sign, so which side's band edge is the higher is probably wrong here. A 4×4 k-mesh moved r²SCAN's formation energies of seven defects by up to 0.03 eV (about 1%) in a stack on Si that is 12 Å wide, and a Si vacancy's by 0.18 eV (about 5%) in one of 11 Å. The search for forms had one round unless the method says two, and it can miss a lower one, above all in a glass. After one round, a harder search put some charge over 0.1 eV lower in r²SCAN in 18 of 70 random defects, by 0.55 eV on average (19% of those formation energies) and up to 1.3. After two, a third round did so in 8 of 50 others, by 0.47 eV on average (23% of those formation energies) and up to 1.0. A state with fewer than two unpaired electrons had our DFT code's light search for lower electronic states, and its standard one lowered none of 180 such states. In 139 defects, VASP's r²SCAN levels on the same structures differed by 0.02 eV on average (0.8% of the first layer's HSE06 gap).", "notes": ["In HSE06 these atoms have left their sites in the clean stack, by up to 2.7 Å: in charge 0, La271, In28 and Zn46. The energies and levels of such a charge include that rearrangement.", "None of the other charges that were tried gave HSE06 a deep level in that range. This cell can't show a shallow level.", "In HSE06 the valence band of amorphous Al₂O₃ reaches into the gap of amorphous InGaZnO₄, to 0.12 eV, so a level or a Fermi level under that lies in that band.", "In the cell of twice the area, the stack rearranged far from the defect in charge 0, so that gives no check."], "conventions": "Edges, levels and orbitals count from each functional's own valence edge of amorphous InGaZnO₄, where that layer comes nearest to the defect. A formation energy has the Fermi level there, and exchanges atoms with double hcp La and fcc Al. A solid element has its r²SCAN structure, a dense k-mesh, and no spin unless it's Cr, Mn, Fe, Co or Ni. A hybrid's energy for a metal is a doubtful zero, as the program often warned there of an unstable state, and its search lowered Co and Ni by 0.1 to 0.3 eV an atom. Atoms keep their numbers in the clean stack. The near atoms' places count from the defect's centre, with z across the layers. Each is at its periodic image nearest that, so a bond may cross the cell's edge. An IAO charge is an atom's charge in our DFT code's intrinsic atomic orbitals.", "the_site_in_the_clean_stack_in_HSE06": {"atoms": [{"atom": "Al181", "bonds_angstrom": ["O 1.728", "O 1.745", "O 1.775", "O 1.779"], "bond_angles_degrees": [103.2, 106.9, 107.5, 108.1, 113.4, 117.9], "iao_charge": 1.31}]}, "band_edges_eV": {"HSE06": {"amorphous InGaZnO₄": {"valence": 0.0, "conduction": 2.62}, "amorphous Al₂O₃": {"valence": 0.12, "conduction": 5.56}}, "HISS": {"amorphous InGaZnO₄": {"valence": 0.0, "conduction": 3.55}, "amorphous Al₂O₃": {"valence": 0.06, "conduction": 6.56}}, "TASK": {"amorphous InGaZnO₄": {"valence": 0.0, "conduction": 2.47}, "amorphous Al₂O₃": {"valence": 0.02, "conduction": 6.14}}, "r²SCAN": {"amorphous InGaZnO₄": {"valence": 0.0, "conduction": 1.51}, "amorphous Al₂O₃": {"valence": 0.09, "conduction": 4.47}}}, "lowest held charges as the Fermi level rises through the gap of amorphous InGaZnO₄": {"HSE06": ["0"], "HISS": ["0"], "TASK": ["0"], "r²SCAN": ["0"]}, "charge_states": [{"charge": "0", "formation_energy_eV": {"HSE06": 0.34, "HISS": 0.37, "r²SCAN": 0.22}, "in_HSE06": {"net_spin_moment_mu_B": 0, "atoms": [{"atom": "La271", "bonds_angstrom": {"O114": 2.227, "O194": 2.335, "O135": 2.362, "O76": 2.557, "O93": 2.653, "O214": 2.686}, "iao_charge": 1.26}, {"atom": "In22", "bonds_angstrom": {"O231": 2.049, "O203": 2.091, "O77": 2.095, "O64": 2.121, "O131": 2.18}, "iao_charge": 1.24, "iao_charge_in_the_clean_stack": 1.23}, {"atom": "O65", "bonds_angstrom": {"Ga19": 1.814, "Zn46": 1.995, "In35": 2.204}, "bond_angles_degrees": [109.5, 123.4, 126.7], "iao_charge": -0.97, "iao_charge_in_the_clean_stack": -0.95}, {"atom": "In28", "bonds_angstrom": {"O114": 2.019, "O128": 2.134, "O77": 2.159, "O99": 2.189, "O88": 2.417, "O92": 2.437}, "iao_charge": 1.22, "iao_charge_in_the_clean_stack": 1.26}, {"atom": "O76", "bonds_angstrom": {"Ga20": 1.831, "Zn48": 2.054, "In26": 2.292, "La271": 2.557}, "bond_angles_degrees": [88.4, 90.7, 93.2, 104.3, 118.1, 148.0], "iao_charge": -0.91, "iao_charge_in_the_clean_stack": -0.89}, {"atom": "O94", "bonds_angstrom": {"Al148": 1.797, "Al155": 1.808, "Zn49": 1.945}, "bond_angles_degrees": [91.0, 108.4, 151.2], "iao_charge": -1.03, "iao_charge_in_the_clean_stack": -0.94}, {"atom": "O214", "bonds_angstrom": {"Al177": 1.755, "Al148": 1.927, "In26": 2.237, "La271": 2.686}, "bond_angles_degrees": [86.7, 88.7, 94.6, 113.8, 134.0, 145.9], "iao_charge": -0.88, "iao_charge_in_the_clean_stack": -0.86}, {"atom": "In37", "bonds_angstrom": {"O203": 2.058, "O242": 2.108, "O261": 2.111, "O68": 2.193, "O218": 2.489}, "iao_charge": 1.2, "iao_charge_in_the_clean_stack": 1.18}], "new_bonds_angstrom": {"In21–O72": 2.39, "In28–O88": 2.42, "In28–O92": 2.44, "In28–O99": 2.19, "In28–O128": 2.13, "In37–O218": 2.49, "In39–O117": 2.27, "Zn46–O208": 2.01, "O73–Al151": 1.92, "O76–La271": 2.56, "O86–Al185": 2.04, "O93–La271": 2.65, "O114–La271": 2.23, "O135–La271": 2.36, "Al146–O213": 2.09, "Al187–O249": 1.99, "O194–La271": 2.34, "O214–La271": 2.69}, "broken_bonds_angstrom": {"In22–O65": 3.19, "In28–O76": 4.82, "In28–O94": 3.51, "In28–O214": 4.6, "In37–O100": 2.88, "In39–O72": 3.2, "Zn46–O92": 3.4, "O99–Al152": 3.07, "Al151–O233": 2.59}, "largest_move_of_a_host_atom_angstrom": {"within 5 Å": 2.72, "beyond": 0.67}, "included_correction_for_periodic_images_eV": 0.0, "near_atoms_angstrom": {"La271": [0.0, 0.0, 0.0], "O114": [-0.33, 2.17, -0.37], "O194": [-0.15, -0.76, -2.2], "O135": [-2.24, -0.72, -0.17], "O76": [1.63, -0.58, 1.88], "O93": [0.87, -2.49, 0.28], "O214": [2.38, -0.26, -1.21], "Al177": [1.49, -0.42, -2.71], "Zn48": [0.5, -2.26, 2.26], "Zn46": [-2.19, 2.52, -0.31], "In26": [2.99, -1.68, 0.4], "O121": [-1.56, -2.24, 2.15], "Ga5": [-2.35, -2.55, 0.36], "Al160": [-1.33, -1.93, -2.72], "O77": [0.77, 2.84, 2.06], "O89": [-1.43, -3.16, -1.36], "O208": [-2.63, 1.74, -2.11], "In28": [0.72, 3.82, 0.14], "Ga20": [2.77, 0.01, 3.19], "O94": [3.63, 2.09, -0.82], "O231": [-1.88, 1.59, 3.64], "Al148": [4.15, 0.48, -1.44], "O65": [-2.58, 3.42, 1.43], "O99": [1.8, 3.95, -1.76], "Zn49": [4.37, 1.69, 0.93], "In22": [-0.44, 3.05, 3.76], "In35": [-3.72, 2.04, 2.72], "O88": [3.02, 4.0, 0.87], "Al155": [3.49, 3.88, -0.99], "O128": [0.95, -5.17, 0.82], "O92": [-0.54, 5.33, -1.3], "O203": [0.94, 2.31, 5.14], "Ga19": [-2.22, 5.16, 1.76], "O131": [-0.89, 5.06, 3.05], "O64": [-1.28, 4.1, 5.39], "In37": [1.98, 3.56, 6.39], "O68": [4.01, 2.8, 6.05], "O242": [1.77, -5.34, 6.42], "O261": [0.44, 3.53, 7.83], "O218": [2.94, 4.16, 8.61]}}, "higher_forms_without_the_electronic_search": {"r²SCAN": [{"eV_higher": 0.3, "net_spin_moment_mu_B": 0, "new_bonds_angstrom": {"In39–O117": 2.31, "Zn46–O77": 2.18, "Zn46–O128": 1.93, "O65–La271": 2.57, "O73–Al151": 1.96, "O86–Al185": 2.1, "O109–La271": 2.75, "O114–La271": 2.26, "O135–La271": 2.34, "O136–La271": 2.86, "O139–Al141": 2.11, "Al187–O249": 1.9, "O208–La271": 2.23}, "broken_bonds_angstrom": {"In39–O72": 3.14, "Zn46–O65": 2.98, "Zn46–O136": 3.43, "O97–Al187": 2.57, "Al151–O233": 2.56}}, {"eV_higher": 0.37, "net_spin_moment_mu_B": 0, "new_bonds_angstrom": {"In39–O117": 2.31, "Zn46–O77": 2.19, "Zn46–O128": 2.0, "O65–La271": 2.57, "O73–Al151": 1.96, "O86–Al185": 2.14, "O109–La271": 2.73, "O114–La271": 2.24, "O135–La271": 2.34, "O136–La271": 2.93, "O139–Al141": 2.12, "Al187–O249": 1.9, "O208–La271": 2.24}, "broken_bonds_angstrom": {"In32–O109": 2.8, "In35–O65": 2.88, "In39–O72": 3.13, "Zn46–O136": 3.24, "O97–Al187": 2.57, "Al151–O233": 2.56}}, {"eV_higher": 0.63, "net_spin_moment_mu_B": 0, "new_bonds_angstrom": {"Zn48–O128": 2.21, "O73–Al151": 1.93, "O82–Al176": 2.11, "O93–La271": 2.59, "O114–La271": 2.25, "O135–La271": 2.23, "O139–Al141": 2.15, "Al170–O222": 1.95, "Al187–O249": 1.89, "O194–La271": 2.32, "O208–La271": 2.71}, "broken_bonds_angstrom": {"In27–O198": 2.87, "Zn48–O76": 3.09, "O82–Al149": 2.66, "O97–Al187": 2.78, "Al151–O233": 2.61, "Al165–O222": 2.92}}, {"eV_higher": 0.85, "net_spin_moment_mu_B": 0, "new_bonds_angstrom": {"In28–O99": 2.4, "O73–Al151": 1.94, "O76–La271": 3.0, "O82–Al176": 2.09, "O93–La271": 2.57, "O114–La271": 2.27, "O135–La271": 2.22, "O139–Al141": 2.16, "Al170–O222": 1.98, "Al187–O249": 1.89, "O194–La271": 2.33, "O208–La271": 3.0, "O214–La271": 2.97}, "broken_bonds_angstrom": {"In27–O198": 2.78, "In28–O76": 3.31, "O82–Al149": 2.68, "O97–Al187": 2.76, "Al151–O233": 2.64, "Al165–O222": 2.92}}, {"eV_higher": 1.13, "net_spin_moment_mu_B": 0, "new_bonds_angstrom": {"O73–La271": 2.91, "O93–La271": 2.95, "O114–La271": 2.23, "O135–La271": 2.17, "Al170–O222": 1.95, "O194–La271": 2.28, "O208–La271": 2.41}, "broken_bonds_angstrom": {"Ga5–O89": 2.79, "In27–O198": 2.93, "Al165–O222": 2.89}}]}}], "to_add_to_HSE06's_formation_energies_eV": {"with Al from amorphous Al₂O₃ that is in equilibrium with the element O": -7.49}, "charges_tried_and_not_held": {"HSE06": {"−1": "an electron lay in the stack's own empty states, wholly or in part"}, "r²SCAN": {"−1": "an electron lay in the stack's own empty states, wholly or in part"}}, "agreement_of_the_functionals": {"formation_energies_of_one_sign": "1 of 1"}, "run_times": ["r²SCAN relaxation in our DFT code, 7 runs (270 atoms): 71 to 276 s each on 16 vCPUs (AMD EPYC, Intel Xeon, Intel Xeon 6975P-C).", "search of the defect's forms with the learned potential PET-MAD, 2 runs (270 atoms): 755 to 1,012 s each on 16 vCPUs (AMD EPYC).", "r²SCAN single point with a search for lower states in our DFT code, 2 runs (270 atoms): 135 to 192 s each on 16 vCPUs (AMD EPYC, Intel Xeon).", "r²SCAN rough single points on the proposed forms in our DFT code, 8 runs (270 atoms): 34 to 360 s each on 16 vCPUs (AMD EPYC, Intel Xeon).", "relaxations with a learned potential, and not DFT, 2 runs (270 atoms): 11 to 13 s each on one shared H100.", "r²SCAN relaxation in our DFT code, 7 runs (270 atoms): 13 to 21 s each on one H100.", "r²SCAN single point with a search for lower states in our DFT code (270 atoms): 13 s on one H100.", "HSE06 relaxation in our DFT code (270 atoms): 19 s on one H200.", "HSE06 single point with a search for lower states in our DFT code (270 atoms): 35 s on one H200.", "HSE06 relaxation in our DFT code, 3 runs (270 to 540 atoms): 30 to 52 s each on one H100.", "HSE06 single point with a search for lower states in our DFT code (270 atoms): 38 s on one H100.", "HISS single point with a search for lower states in our DFT code, 2 runs (270 atoms): 54 to 63 s each on one H100.", "TASK single point with a search for lower states in our DFT code (270 atoms): 13 s on one H100.", "TASK single point with a search for lower states in our DFT code (270 atoms): 129 s on 16 vCPUs (AMD EPYC).", "HSE06 relaxation in our DFT code (540 atoms): 555 s on 60 vCPUs (Intel Xeon)."]}